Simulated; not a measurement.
{"formula": "Bi4V2O11", "space_group": "Cm", "property": "point defect", "of": {"defect": "F on O's site", "site": ["O", "4b", 0.3202, 0.2501, 0.7071]}, "method": {"name": "r²SCAN supercell at one k-point, searched from several starting structures in PBEsol, corrected for its size, and set against HSE06's band edges", "program": "VASP 6.6.1, with our DFT code for the band edges and the permittivity, and pydefect 0.10.1 for the correction", "known_error": "Twenty donors' levels were 0.15 eV from measured ones on average, but the seven deeper than 0.1 eV were 0.4 off and the worst 1.4; formation energies were 0.5 eV off for Schottky and Frenkel pairs, nearly all in halides, and a like calculation of neutral oxygen vacancies was 0.8 eV off."}, "notes": ["Only the nearest neighbours are listed, so longer bonds may be left out. In such a compound of Bi and V, HSE06's gap may be too wide as well as too narrow, and the levels' depths err with it. The edges' error also passes into the formation energies of charged states, and of those with a shallow or localised carrier.", "The remaining notes are on the crystal's structure and ground state.", "With spin–orbit coupling a gap in r²SCAN is usually too narrow, so it needn't be nearer the real one than the gap without."], "caution": "Some of these results are doubtful; see the notes after them.", "structure": {"cell": {"a": 5.68, "b": 15.153, "c": 5.63, "beta": 92.21}, "sites": [["Bi", "4b", 0, 0.1612, 0], ["Bi", "4b", 0.0706, 0.3238, 0.4774], ["V", "2a", 0.0725, 0, 0.5125], ["V", "2a", 0.502, 0, 0.9422], ["O", "2a", 0.2795, 0, 0.119], ["O", "2a", 0.3731, 0, 0.6435], ["O", "2a", 0.9185, 0, 0.7546], ["O", "4b", 0.132, 0.3988, -0.0022], ["O", "4b", 0.3007, 0.2471, 0.2246], ["O", "4b", 0.3202, 0.2501, 0.7071], ["O", "4b", 0.4914, 0.4023, 0.3817]], "relaxed_in": "r²SCAN", "starting_structure": "a calculated one from the Alexandria database"}, "values": {"host_band_gap_eV": 3.69, "stable_charges": [1, 0], "further_charges_may_be_stable": true, "transition_levels": [{"charges": "+1/0", "above_valence_band_eV": 2.7, "below_conduction_band_eV": 0.99, "kind": "electron localised at the defect"}], "formation_energy_with_fermi_level_at_valence_band_top_eV": {"+1": -1.94, "0": 0.77}, "formation_energy_with_fermi_level_in_mid_gap_eV": -0.09, "growth_for_these_energies": {"favours_the_defect": "most", "chemical_potentials_from_elements_at_0_K_eV": {"F": -3.43, "O": -1.7}, "in_equilibrium_with": ["the phases into which the crystal would decompose, in its place", "solid BiVO₄ from the Materials Project", "solid Bi₂₄V₂O₄₁ from the Materials Project", "solid BiOF from the Materials Project", "solid Bi₆V₃O₁₆ from the Materials Project"]}, "unpaired_electrons": {"+1": 0, "0": 1}, "capture_of_a_carrier": {"charge_before": 0, "captures": "hole", "zero_phonon_line_eV": 2.7, "relaxation_energy_eV": 1.02, "mean_phonon_energy_meV": 63, "huang_rhys_factor": null, "classical_barrier_to_nonradiative_capture_eV": 0.69, "emission_peak_if_radiative_eV": 1.68, "emission_width_at_300_K_eV": 0.65}}, "ground_state": {"method": "r²SCAN", "program": "our DFT code", "energy_above_hull_meV_per_atom": 17, "magnetic_order": "none"}, "notes_on_the_results": {"notes": ["The perfect crystal gains by a distortion that a defect or a carrier set off in another calculation, so it is probably unstable at 0 K, and these numbers are for the undistorted form.", "Charges from +1 to −1 were calculated, in a supercell of 68 atoms whose images lie 9.9 Å apart. There, at one mean-value k-point, away from Γ, VASP relaxed twelve defect structures with PBEsol, and then, with r²SCAN, the best at each charge that the defect held. A relaxation stops, often at its first step in the second functional, once it is predicted to gain under 4 meV more in the first or 8 meV in the second, and that gain is counted. One that runs out of steps may have up to 50 meV left. The size correction (after Kumagai and Oba) uses a static permittivity of 29 to 44 by axis. Of three sites it is on the one that is lowest at a charge of +1, by 0.19 and 0.42 eV in PBEsol. Its other charges were started only there, and on another site its levels may differ. Of the seven sites that O has, only three were calculated.", "Aligned by the mean electrostatic potential, HSE06's valence-band top lies 0.49 eV below r²SCAN's, and its conduction-band bottom 0.40 eV above r²SCAN's, whose gap is 2.80 eV with the supercell's settings. These values leave out spin–orbit coupling, which narrows the ground state's gap by 0.18 eV. Unless it is said below, a deep level stays put while those edges move, so its depth changes by that edge's shift.", "At the level (+1/0) the electron is localised on a single V (one with 5 O neighbours). Its energy is taken from the orbital that it fills, in the distorted cell with that orbital empty, since r²SCAN would spread it out, and moves with the conduction-band bottom from r²SCAN to HSE06. It isn't known whether the defect can turn negative, since no starting structure put a second electron into the first one's distortion.", "At a charge of +1, it has 3 Bi at 2.31 to 2.58 Å and 2 O at 2.70 to 2.77 Å, where O had 3 Bi at 2.19 to 2.33 Å and 2 O at 2.71 to 2.84 Å. At a charge of 0 the defect has the localised electron. 75% of its orbital is on one V. The V's 5 bonds to O, of 1.67 to 2.56 Å, change by between −0.15 and +0.18 Å. Farther out, two O at 4.08 to 5.73 Å move most, by 0.87 to 1.08 Å.", "A known phase that wasn't calculated might rule that growth out. These energies put the crystal 7 meV per atom above its competing phases of other formulas, which is within the functional's error, so it is taken as level with them, which narrows the chemical potentials' range or fixes them.", "At a charge of 0 the defect can capture a hole from the valence-band top, which frees 2.70 eV. The atoms then move, by 16.3 amu^½ Å in mass-weighted distance, and give 1.02 eV to phonons, so the emission peaks at 1.68 eV. Of that relaxation, 0.24 eV is the correction for the cell's size, mostly for the ions' polarisation beyond it. The motion and its forces are only those within the cell. By the forces that set off that motion, the phonons' mean energy is 63 meV, and so the Huang–Rhys factor is 16. That makes the band 0.60 eV wide at half its height in the cold, and 0.65 eV at 300 K. The two states' parabolas cross 0.69 eV up, which is the classical barrier to capture without light. Any error in HSE06's gap passes into these energies. Stiff modes rule the phonons' mean energy, and far softer ones the atoms' motion, so that Huang–Rhys factor can't be trusted. The hole is taken from its band's edge, though by this method it first traps itself in this crystal, by 0.38 eV, which would lower the zero-phonon line by as much. In our tests in GaN, this method's emission peaks were 0.15 to 0.9 eV too low.", "At a charge of −1 the extra electrons spread widely from each of the search's usual starting structures that settled in PBEsol, whose conduction band lies too low. A DX centre isn't ruled out.", "By this method an electron also traps itself in the perfect crystal, by at least 0.67 eV, so no more than the rest of its depth binds it to the defect.", "F₂ and O₂ are taken as no richer than at 1000 K and 1 bar, and all else is at 0 K. With the Fermi level less than 1.94 eV above the valence-band top its energy is below zero, so it would form until it had pushed the Fermi level back.", "The remaining notes are on the crystal's structure and ground state.", "The crystal's relaxation moved far from the starting structure.", "Such an estimate is often off by about 10 meV per atom. The estimate rests on a structure that a learned potential relaxed, and DFT didn't.", "Another structure of this formula, one from the Materials Project in space group P2_1/c, lies 11 meV per atom below the crystal.", "Without spin–orbit coupling, a wide gap in r²SCAN of an oxide of Bi is typically within about 10% of the measured edge of absorption."]}, "run_times": {"this_property": ["Our DFT code, r²SCAN single point (17 atoms, 36 k-points): 12 s on 4 vCPUs (AMD EPYC).", "Our DFT code, HSE06 single point with band energies (17 atoms, 36 k-points, bands at 4 k-points): 94 s on 16 vCPUs (AMD EPYC).", "Our DFT code, r²SCAN single point with band energies (17 atoms, 90 k-points, bands at 4 k-points): 34 s on 4 vCPUs (AMD EPYC).", "Our DFT code, r²SCAN DFPT Γ-point phonons, permittivity and Born charges with their ground state (17 atoms, 75 k-points, further k-points of its own for the field's response): 86 s on 16 vCPUs (AMD EPYC).", "pydefect, finite-size charge corrections, 19 runs: 2 to 4 s each on 4 vCPUs (AMD EPYC), summing to 50 s.", "Its runs, timed or not, include those on the perfect crystal, and any on an element, but not those behind its hull of competing phases."]}}